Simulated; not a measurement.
{"formula": "C4H10N4Si", "space_group": "P2_1", "property": "band gap under pressure", "method": {"name": "r²SCAN+rVV10, from cells of slightly less and more volume with the shape and atoms relaxed, at 0 K", "program": "dft", "known_error": "In our tests of r²SCAN on nine mostly stiff crystals without moments, the gap's dE/d ln V was on average 1.0 eV from the measured one and its dE/dP 7 meV per GPa, though a soft crystal's error per GPa can be many times that."}, "notes": ["Its molecules, chains or layers are only weakly bound to one another, so the modulus, and any slope per GPa, is rough.", "The remaining notes are on the crystal's structure and ground state.", "In a crystal of molecules, the gap in r²SCAN+rVV10 was typically 35 to 45% narrower than by G₀W₀ in our tests."], "caution": "Some of these results are doubtful; see the notes after them.", "values": {"gap_slope_with_pressure_meV_per_GPa": -24.5, "gap_slope_with_log_volume_eV": 0.22, "least_direct_gap_slope_with_log_volume_eV": 0.22, "hydrostatic_bulk_modulus_GPa": 9.1}, "structure": {"cell": {"a": 5.889, "b": 10.389, "c": 6.333, "beta": 104.61}, "sites": [["Si", "2a", 0.0648, -0.0021, 0.1986], ["C", "2a", 0.0807, 0.3439, 0.7688], ["C", "2a", 0.1077, 0.644, 0.7802], ["C", "2a", 0.2065, -0.0009, 0.9688], ["C", "2a", 0.4523, 0.915, 0.5547], ["N", "2a", 0.3146, 0.0064, 0.4387], ["N", "2a", 0.3709, 0.4687, 0.3024], ["N", "2a", 0.4023, 0.5969, 0.3329], ["N", "2a", 0.4117, 0.1207, 0.5135], ["H", "2a", -0.0016, 0.2306, 0.2225], ["H", "2a", 0.036, 0.7618, 0.2327], ["H", "2a", 0.141, 0.3414, 0.6193], ["H", "2a", 0.0736, -0.0058, 0.8138], ["H", "2a", 0.1683, 0.6419, 0.6308], ["H", "2a", 0.2331, 0.3321, 0.9075], ["H", "2a", 0.2595, 0.6499, 0.9207], ["H", "2a", 0.323, 0.9162, 0.9796], ["H", "2a", 0.3105, 0.0862, -0.0298], ["H", "2a", 0.4236, 0.813, 0.5319]], "relaxed_in": "r²SCAN+rVV10", "starting_structure": "a measured one from the Crystallography Open Database"}, "ground_state": {"method": "r²SCAN+rVV10", "program": "dft", "energy_above_hull_meV_per_atom": 299, "band_gap_eV": 5.56, "magnetic_order": "none"}, "notes_on_the_results": {"notes": ["With 2% less and more volume (steps of 0.02 in ln V), and the shape and atoms relaxed, the pressure changes by +0.20 and −0.17 GPa, which is a bulk modulus of 9.1 GPa. Each 1% of volume changes a by 0.50%, b by 0.34% and c by 0.15%, and the angles too.", "The r²SCAN+rVV10 gap changes by −5 meV when squeezed and by +4 meV when stretched, so dE/d ln V is 0.22 eV and dE/dP is −24.5 meV per GPa.", "The least direct gap changes by −6 meV when squeezed and by +2 meV when stretched, so its dE/d ln V is 0.22 eV and its dE/dP is −24.6 meV per GPa. The two sides differ, so that slope is rough.", "A slope of under 1 eV in the volume is within the method's error, so even its sign is unsure.", "The remaining notes are on the crystal's structure and ground state.", "Its volume ends 6% smaller than in the measured structure from which it began. The calculation leaves out thermal and zero-point expansion."]}, "run_times": {"this_property": ["r²SCAN+rVV10 relaxation in a fixed cell, 9 runs (38 atoms, 100 k-points): from 25 s (4 steps) to 2.0 min (10 steps) on 16 vCPUs (Intel Xeon), summing to 9.7 min.", "r²SCAN+rVV10 single point with band energies, 3 runs (38 atoms, 36 k-points, bands at 37 k-points): 14 to 20 s each on 16 vCPUs (Intel Xeon), summing to 50 s.", "Together these used 2.8 vCPU-hours."]}}